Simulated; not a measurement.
{"material": "Nb₆C₅ on InGaP₂(001)", "family": "metallic compounds on III–V and II–VI semiconductors", "design": {"semiconductor": "InGaP2", "face": "(001)", "contact": "Nb6C5"}, "name": "Nb₆C₅ on InGaP₂(001)", "semiconductor": "InGaP2", "semiconductor_face": "(001)", "contact": "Nb6C5", "contact_structure": "relaxed from COD 1536531", "contact_space_group": "C2/m", "spin": "none, so any magnetic order is left out", "terminating_element": null, "segregated_element": null, "method": "Periodic cells of alternating semiconductor and contact, each with two interfaces and its own orientation of the contact, which takes the strain. The learned potential PET-MAD chose each cell's endings and arrangement. Our DFT code then relaxed all but the semiconductor's middle in r²SCAN (PAW, 480 eV). A barrier joins r²SCAN's Fermi level to the bulk's HSE06 band edges through the electrostatic potential in that middle, with spin–orbit coupling in the valence edge. It and the interface energy are means of the cell's two interfaces. The interface energy is against the bulk semiconductor and the strained contact, whose strain energy is the learned potential's, at the chemical potentials given, which are in the middle of any range that is left free, and against the pure element for any added atoms. That with no reservoir has each cell at the potentials that favour it least, of those that the two crystals allow with the difference between the two mixed elements held as given. A relaxation has settled once its forces are under 0.12 eV/Å and the next step promises under 0.03 eV, or once they are under 0.35 eV/Å and two steps have gained under 0.03 eV.", "check_against_measurements": {"summary": "This method failed its comparison with measurements on such contacts. Against 47 published barriers of cleanly laid contacts on III–V crystals, nearly all pure metals and two on an antimony-covered face, it was 0.30 eV off (root mean square), and 0.19 eV too low on average. The difference between two contacts on one crystal was 0.22 eV off, which is worse than the 0.17 eV of predicting none, though the difference between two semiconductors under one metal did beat that. These compounds, the ordered alloys and interface energies are unchecked. So these values are this method's, and aren't known to be a real contact's.", "properties": {}}, "notes": ["every interface is clean and at 0 K; the search lets the outer 3 to 4 Å of each crystal mix, which for a reactive metal can take up most or all of the contact, as that may be only 11 Å thick", "the search is short and can miss the lowest arrangement, and the barriers have no image lowering or band bending", "the k-mesh is shifted to leave out the zone's centre, so states at a band's very edge aren't sampled; a negative barrier means that the Fermi level lies in the band, and its size is rough", "VASP supplied the band edges' small steps from the k-mesh to the true extrema, and the spin–orbit shift", "the two mixed elements' chemical potentials differ as the energies of formation of InP and GaP do, or as nearly as the contact allows", "InGaP₂ is an ordered crystal, which stands for the alloy with equal parts"], "caution": "Some of these results are doubtful; see the notes after them.", "electron_barrier_eV": 0.59, "hole_barrier_eV": 1.14, "hse06_band_gap_eV": 1.73, "interface_energy_J_per_m2": 0.67, "interface_energy_with_no_reservoir_J_per_m2": 1.34, "values_are": "means over the cells", "cells_without_a_result": 0, "barrier_standard_error_eV": 0.1, "barrier_standard_error_is": "from the 0.14 eV by which such a contact's cells usually scatter", "chemical_potentials_against_the_elements_eV": {"In": -0.35, "Ga": -0.64, "P": -0.35, "Nb": -0.69, "C": -0.83}, "cells": [{"contact_face": "(001)", "contact_strains_percent": [3.1, -0.6], "area_angstrom2": 80.1, "formula": "C39Ga21In20Nb54P45", "electron_barrier_eV": 0.51, "hole_barrier_eV": 1.23, "interface_energy_J_per_m2": 0.67, "k_mesh": [6, 2, 1], "largest_force_eV_per_angstrom": 0.125, "relaxation_settled": true, "thickest_mixed_layer_angstrom": 0.0, "contact_atoms": 93, "contact_atoms_over_3.6_angstrom_from_the_semiconductors": 59, "structure_from_the_learned_potential": {"lattice_angstrom": [[4.002, 4.002, 0.0], [-12.006, 8.004, 0.0], [1.577, -0.574, 39.218]], "species": ["Nb", "Nb", "Nb", "Nb", "Nb", "Nb", "Nb", "Nb", "Nb", "C", "C", "C", "C", "C", "C", "C", "C", "C", "Nb", "Nb", "Nb", "Nb", "Nb", "Nb", "Nb", "Nb", "Nb", "P", "P", "P", "P", "P", "In", "In", "In", "In", "In", "P", "P", "P", "P", "P", "Ga", "Ga", "Ga", "Ga", "Ga", "P", "P", "P", "P", "P", "In", "In", "In", "In", "In", "P", "P", "P", "P", "P", "Ga", "Ga", "Ga", "Ga", "Ga", "P", "P", "P", "P", "P", "In", "In", "In", "In", "In", "P", "P", "P", "P", "P", "Ga", "Ga", "Ga", "Ga", "Ga", "P", "P", "P", "P", "P", "In", "In", "In", "In", "In", "P", "P", "P", "P", "P", "Ga", "Ga", "Ga", "Ga", "Ga", "Ga", "P", "P", "P", "P", "P", "Nb", "Nb", "Nb", "Nb", "Nb", "Nb", "Nb", "Nb", "Nb", "C", "C", "C", "C", "C", "C", "C", "C", "C", "Nb", "Nb", "Nb", "Nb", "Nb", "Nb", "Nb", "Nb", "Nb", "C", "C", "C", "C", "C", "C", "Nb", "Nb", "Nb", "Nb", "Nb", "Nb", "Nb", "Nb", "Nb", "C", "C", "C", "C", "C", "C", "C", "C", "C", "Nb", "Nb", "Nb", "Nb", "Nb", "Nb", "Nb", "Nb", "Nb", "C", "C", "C", "C", "C", "C"], "cartesian_positions_angstrom": [[-10.309, 7.802, -15.785], [2.714, 2.81, -15.776], [-2.649, 4.158, -15.757], [-8.01, 5.472, -15.757], [-7.276, 8.525, -15.76], [-0.613, 1.842, -15.758], [-1.937, 7.208, -15.741], [-4.978, 6.451, -15.739], [0.338, 5.173, -15.742], [2.137, 4.582, -14.554], [-5.456, 8.151, -14.534], [1.28, 1.481, -14.505], [-6.315, 5.044, -14.483], [-0.995, 3.732, -14.472], [-7.62, 10.407, -14.476], [-8.531, 7.278, -14.454], [-4.043, 2.828, -14.441], [-3.17, 5.971, -14.431], [0.846, 3.305, -13.481], [-6.713, 6.839, -13.346], [-5.856, 9.928, -13.346], [-4.483, 4.552, -13.333], [-8.995, 9.029, -13.344], [-3.691, 7.786, -13.278], [-0.066, 0.153, -13.283], [-1.456, 5.499, -13.275], [-2.236, 2.345, -13.279], [-2.606, 4.121, -11.465], [2.113, 4.022, -11.466], [-10.243, 7.95, -11.463], [-5.571, 8.014, -11.438], [-2.023, 7.919, -11.429], [-2.051, 2.057, -9.934], [-5.967, 5.977, -9.886], [-9.992, 10.006, -9.884], [-5.967, 9.986, -9.856], [-1.981, 5.991, -9.804], [-0.027, 2.036, -8.392], [-7.991, 9.982, -8.348], [-7.972, 6.037, -8.332], [0.026, 5.981, -8.307], [-4.002, 6.008, -8.3], [-8.0, 8.015, -6.998], [-4.002, 4.002, -7.008], [-3.997, 8.025, -7.02], [-0.005, 0.014, -7.066], [0.014, 3.988, -7.008], [-10.019, 8.008, -5.738], [-2.001, 8.003, -5.719], [-5.994, 8.01, -5.718], [2.019, 3.997, -5.731], [-1.994, 3.997, -5.722], [-6.003, 10.005, -4.164], [-2.001, 6.003, -4.164], [-6.003, 6.003, -4.164], [2.001, 2.001, -4.164], [-2.001, 2.001, -4.164], [-8.004, 6.003, -2.616], [0.0, 6.003, -2.616], [-4.002, 6.003, -2.616], [-8.004, 10.005, -2.616], [0.0, 2.001, -2.616], [-8.004, 8.004, -1.308], [-4.002, 4.002, -1.308], [-4.002, 8.004, -1.308], [0.0, 0.0, -1.308], [0.0, 4.002, -1.308], [-10.005, 8.004, 0.0], [-2.001, 8.004, 0.0], [-6.003, 8.004, 0.0], [2.001, 4.002, 0.0], [-2.001, 4.002, 0.0], [-6.003, 10.005, 1.549], [-2.001, 6.003, 1.549], [-6.003, 6.003, 1.549], [2.001, 2.001, 1.549], [-2.001, 2.001, 1.549], [-8.004, 6.003, 3.098], [0.0, 6.003, 3.098], [-4.002, 6.003, 3.098], [-8.004, 10.005, 3.098], [0.0, 2.001, 3.098], [-8.004, 8.004, 4.406], [-4.002, 4.002, 4.406], [-4.002, 8.004, 4.406], [0.0, 0.0, 4.406], [0.0, 4.002, 4.406], [-10.012, 7.964, 5.65], [-1.979, 8.006, 5.75], [-5.993, 7.965, 5.734], [1.988, 4.048, 5.72], [-2.007, 4.014, 5.748], [-9.98, 9.972, 7.12], [-6.079, 10.002, 7.215], [-1.974, 6.015, 7.312], [-2.032, 2.036, 7.322], [-5.969, 5.981, 7.341], [0.08, 1.815, 8.682], [-8.083, 6.109, 8.713], [-8.089, 9.96, 8.775], [-3.911, 6.097, 8.928], [-0.026, 5.895, 8.939], [0.218, 3.75, 9.899], [-4.151, 8.165, 10.0], [-8.024, 11.922, 10.063], [-8.091, 8.004, 10.104], [-3.395, 5.333, 11.121], [-0.352, 6.714, 11.149], [-10.122, 7.646, 11.394], [-6.071, 8.149, 11.412], [2.013, 4.25, 11.409], [-1.519, 3.662, 11.414], [-6.491, 4.898, 11.494], [-3.884, 7.59, 13.187], [-2.471, 2.182, 13.194], [0.554, 3.16, 13.215], [-4.808, 4.385, 13.243], [-6.122, 9.821, 13.255], [-6.932, 6.642, 13.311], [3.744, 3.972, 13.311], [-9.198, 8.898, 13.319], [-1.659, 5.307, 13.352], [-4.336, 9.322, 14.411], [2.372, 2.69, 14.411], [-0.736, 1.753, 14.417], [-5.22, 6.202, 14.421], [0.143, 4.855, 14.427], [-2.139, 7.11, 14.434], [-2.978, 3.975, 14.435], [-7.418, 8.476, 14.457], [-10.488, 7.608, 14.503], [-3.549, 5.78, 15.675], [-0.227, 6.732, 15.676], [1.124, 1.443, 15.696], [1.822, 4.448, 15.696], [-1.192, 3.429, 15.697], [-5.573, 8.083, 15.702], [-6.544, 4.769, 15.704], [-8.818, 7.136, 15.714], [-7.825, 10.172, 15.726], [-4.76, 4.441, 16.998], [0.587, 3.136, 17.013], [-6.068, 9.798, 17.015], [-9.172, 8.912, 17.013], [-3.857, 7.547, 17.008], [-2.523, 2.22, 17.004], [-5.074, 6.208, 18.308], [0.259, 4.885, 18.314], [-10.404, 7.558, 18.314], [-7.421, 8.574, 18.32], [-2.097, 7.228, 18.315], [-0.759, 1.906, 18.313], [-4.381, 9.258, 18.386], [-3.058, 3.92, 18.381], [2.29, 2.601, 18.39], [-8.737, 7.132, 19.577], [-3.41, 5.789, 19.581], [1.927, 4.468, 19.584], [-5.624, 8.008, 19.581], [-0.297, 6.68, 19.583], [1.041, 1.353, 19.581], [-6.516, 4.891, 19.583], [-1.185, 3.567, 19.583], [-7.845, 10.244, 19.581], [-6.874, 6.764, 20.771], [-1.544, 5.438, 20.78], [3.798, 4.11, 20.771], [-3.83, 7.454, 20.853], [-2.502, 2.131, 20.854], [-9.162, 8.801, 20.84], [-6.176, 9.813, 20.844], [-4.851, 4.475, 20.852], [0.481, 3.152, 20.851], [-2.072, 7.13, 22.165], [-0.744, 1.809, 22.16], [-7.406, 8.464, 22.138], [-10.505, 7.576, 22.143], [-5.176, 6.226, 22.162], [0.153, 4.91, 22.162]]}, "structure_relaxed_in_r2scan": {"lattice_angstrom": [[4.002, 4.002, 0.0], [-12.006, 8.004, 0.0], [1.629, -0.605, 39.189]], "species": ["Nb", "Nb", "Nb", "Nb", "Nb", "Nb", "Nb", "Nb", "Nb", "C", "C", "C", "C", "C", "C", "C", "C", "C", "Nb", "Nb", "Nb", "Nb", "Nb", "Nb", "Nb", "Nb", "Nb", "P", "P", "P", "P", "P", "In", "In", "In", "In", "In", "P", "P", "P", "P", "P", "Ga", "Ga", "Ga", "Ga", "Ga", "P", "P", "P", "P", "P", "In", "In", "In", "In", "In", "P", "P", "P", "P", "P", "Ga", "Ga", "Ga", "Ga", "Ga", "P", "P", "P", "P", "P", "In", "In", "In", "In", "In", "P", "P", "P", "P", "P", "Ga", "Ga", "Ga", "Ga", "Ga", "P", "P", "P", "P", "P", "In", "In", "In", "In", "In", "P", "P", "P", "P", "P", "Ga", "Ga", "Ga", "Ga", "Ga", "Ga", "P", "P", "P", "P", "P", "Nb", "Nb", "Nb", "Nb", "Nb", "Nb", "Nb", "Nb", "Nb", "C", "C", "C", "C", "C", "C", "C", "C", "C", "Nb", "Nb", "Nb", "Nb", "Nb", "Nb", "Nb", "Nb", "Nb", "C", "C", "C", "C", "C", "C", "Nb", "Nb", "Nb", "Nb", "Nb", "Nb", "Nb", "Nb", "Nb", "C", "C", "C", "C", "C", "C", "C", "C", "C", "Nb", "Nb", "Nb", "Nb", "Nb", "Nb", "Nb", "Nb", "Nb", "C", "C", "C", "C", "C", "C"], "cartesian_positions_angstrom": [[-10.372, 7.845, -15.748], [2.664, 2.84, -15.749], [-2.704, 4.189, -15.719], [-8.068, 5.517, -15.737], [-7.358, 8.551, -15.716], [-0.686, 1.859, -15.723], [-2.008, 7.236, -15.733], [-5.035, 6.489, -15.72], [0.264, 5.219, -15.716], [2.063, 4.61, -14.538], [-5.534, 8.175, -14.505], [1.209, 1.517, -14.473], [-6.374, 5.096, -14.473], [-1.062, 3.754, -14.451], [-7.692, 10.416, -14.452], [-8.603, 7.307, -14.447], [-4.121, 2.857, -14.441], [-3.249, 5.991, -14.44], [0.766, 3.337, -13.447], [-6.809, 6.844, -13.284], [-5.926, 9.973, -13.326], [-4.555, 4.565, -13.344], [-9.086, 9.064, -13.272], [-3.724, 7.779, -13.267], [-0.14, 0.131, -13.246], [-1.526, 5.559, -13.231], [-2.341, 2.361, -13.245], [-2.707, 4.158, -11.48], [2.071, 3.947, -11.437], [-10.365, 7.928, -11.439], [-5.573, 7.977, -11.441], [-2.067, 7.924, -11.427], [-1.998, 2.059, -10.014], [-5.955, 5.963, -9.866], [-9.921, 9.939, -9.888], [-5.964, 9.957, -9.876], [-1.922, 5.951, -9.826], [0.006, 2.025, -8.411], [-7.954, 9.962, -8.311], [-7.97, 6.031, -8.321], [0.084, 5.982, -8.317], [-3.96, 6.001, -8.307], [-7.987, 7.999, -6.982], [-3.976, 3.992, -7.013], [-3.982, 8.013, -7.026], [0.005, 0.016, -7.073], [0.037, 3.98, -7.03], [-10.012, 8.008, -5.722], [-1.983, 8.004, -5.714], [-5.979, 8.004, -5.705], [2.028, 3.996, -5.723], [-1.971, 3.997, -5.718], [-6.003, 10.005, -4.164], [-2.001, 6.003, -4.164], [-6.003, 6.003, -4.164], [2.001, 2.001, -4.164], [-2.001, 2.001, -4.164], [-8.004, 6.003, -2.616], [0.0, 6.003, -2.616], [-4.002, 6.003, -2.616], [-8.004, 10.005, -2.616], [0.0, 2.001, -2.616], [-8.004, 8.004, -1.308], [-4.002, 4.002, -1.308], [-4.002, 8.004, -1.308], [0.0, 0.0, -1.308], [0.0, 4.002, -1.308], [-10.005, 8.004, 0.0], [-2.001, 8.004, 0.0], [-6.003, 8.004, 0.0], [2.001, 4.002, 0.0], [-2.001, 4.002, 0.0], [-6.003, 10.005, 1.549], [-2.001, 6.003, 1.549], [-6.003, 6.003, 1.549], [2.001, 2.001, 1.549], [-2.001, 2.001, 1.549], [-8.004, 6.003, 3.098], [0.0, 6.003, 3.098], [-4.002, 6.003, 3.098], [-8.004, 10.005, 3.098], [0.0, 2.001, 3.098], [-8.004, 8.004, 4.406], [-4.002, 4.002, 4.406], [-4.002, 8.004, 4.406], [0.0, 0.0, 4.406], [0.0, 4.002, 4.406], [-10.01, 7.968, 5.648], [-1.981, 7.99, 5.74], [-5.999, 7.965, 5.728], [1.988, 4.045, 5.713], [-2.006, 4.016, 5.745], [-9.979, 9.973, 7.129], [-6.089, 10.004, 7.221], [-1.98, 6.008, 7.334], [-2.029, 2.032, 7.323], [-5.966, 5.968, 7.326], [0.079, 1.798, 8.683], [-8.077, 6.1, 8.694], [-8.09, 9.978, 8.784], [-3.937, 6.114, 8.925], [-0.007, 5.878, 8.935], [0.265, 3.736, 9.905], [-4.148, 8.177, 10.016], [-8.005, 11.924, 10.108], [-8.087, 7.999, 10.082], [-3.456, 5.351, 11.136], [-0.199, 6.701, 11.16], [-10.08, 7.647, 11.388], [-6.096, 8.144, 11.41], [2.028, 4.302, 11.421], [-1.469, 3.697, 11.435], [-6.525, 4.947, 11.506], [-3.891, 7.635, 13.173], [-2.43, 2.199, 13.206], [0.581, 3.196, 13.224], [-4.817, 4.364, 13.211], [-6.065, 9.826, 13.245], [-6.913, 6.666, 13.353], [3.73, 4.018, 13.334], [-9.204, 8.931, 13.311], [-1.646, 5.298, 13.372], [-4.324, 9.353, 14.451], [2.394, 2.706, 14.451], [-0.724, 1.782, 14.452], [-5.215, 6.219, 14.42], [0.153, 4.877, 14.441], [-2.134, 7.104, 14.44], [-2.975, 4.0, 14.464], [-7.418, 8.501, 14.453], [-10.494, 7.626, 14.511], [-3.562, 5.797, 15.67], [-0.21, 6.76, 15.678], [1.13, 1.469, 15.704], [1.817, 4.463, 15.714], [-1.19, 3.433, 15.718], [-5.565, 8.114, 15.719], [-6.547, 4.768, 15.709], [-8.818, 7.136, 15.72], [-7.83, 10.16, 15.729], [-4.754, 4.452, 17.003], [0.588, 3.15, 17.032], [-6.065, 9.811, 17.031], [-9.179, 8.933, 17.029], [-3.852, 7.572, 17.016], [-2.521, 2.241, 17.023], [-5.09, 6.223, 18.297], [0.265, 4.899, 18.316], [-10.407, 7.568, 18.316], [-7.421, 8.59, 18.316], [-2.099, 7.251, 18.304], [-0.758, 1.926, 18.322], [-4.391, 9.265, 18.41], [-3.068, 3.933, 18.396], [2.272, 2.603, 18.413], [-8.747, 7.132, 19.586], [-3.415, 5.798, 19.578], [1.924, 4.472, 19.594], [-5.634, 8.02, 19.587], [-0.306, 6.69, 19.583], [1.035, 1.359, 19.59], [-6.532, 4.905, 19.582], [-1.197, 3.586, 19.584], [-7.857, 10.258, 19.582], [-6.886, 6.783, 20.761], [-1.548, 5.452, 20.764], [3.794, 4.122, 20.763], [-3.847, 7.458, 20.855], [-2.512, 2.137, 20.868], [-9.18, 8.802, 20.854], [-6.197, 9.821, 20.86], [-4.863, 4.478, 20.857], [0.468, 3.154, 20.868], [-2.086, 7.134, 22.15], [-0.75, 1.804, 22.154], [-7.421, 8.467, 22.137], [-10.521, 7.577, 22.14], [-5.202, 6.237, 22.152], [0.132, 4.909, 22.152]]}}, {"contact_face": "(001)", "contact_strains_percent": [3.2, -0.8], "area_angstrom2": 80.1, "formula": "C39Ga20In20Nb54P46", "electron_barrier_eV": 0.68, "hole_barrier_eV": 1.06, "interface_energy_J_per_m2": 0.66, "rough_electron_barriers_at_the_semiconductors_upper_and_lower_faces_from_the_field_in_its_middle_eV": [0.81, 0.55], "k_mesh": [6, 2, 1], "largest_force_eV_per_angstrom": 0.14, "relaxation_settled": true, "thickest_mixed_layer_angstrom": 0.0, "contact_atoms": 93, "contact_atoms_over_3.6_angstrom_from_the_semiconductors": 58, "structure_from_the_learned_potential": {"lattice_angstrom": [[4.002, 4.002, 0.0], [-12.006, 8.004, 0.0], [0.52, -1.504, 39.275]], "species": ["Nb", "Nb", "Nb", "Nb", "Nb", "Nb", "Nb", "Nb", "Nb", "C", "C", "C", "C", "C", "C", "C", "C", "C", "Nb", "Nb", "Nb", "Nb", "Nb", "Nb", "Nb", "Nb", "Nb", "P", "P", "P", "P", "P", "In", "In", "In", "In", "In", "P", "P", "P", "P", "P", "Ga", "Ga", "Ga", "Ga", "Ga", "P", "P", "P", "P", "P", "In", "In", "In", "In", "In", "P", "P", "P", "P", "P", "Ga", "Ga", "Ga", "Ga", "Ga", "P", "P", "P", "P", "P", "In", "In", "In", "In", "In", "P", "P", "P", "P", "P", "Ga", "Ga", "Ga", "Ga", "Ga", "P", "P", "P", "P", "P", "In", "In", "In", "In", "In", "P", "P", "P", "P", "P", "Ga", "Ga", "Ga", "Ga", "Ga", "P", "P", "P", "P", "P", "P", "Nb", "Nb", "Nb", "Nb", "Nb", "Nb", "Nb", "Nb", "Nb", "C", "C", "C", "C", "C", "C", "C", "C", "C", "Nb", "Nb", "Nb", "Nb", "Nb", "Nb", "Nb", "Nb", "Nb", "C", "C", "C", "C", "C", "C", "Nb", "Nb", "Nb", "Nb", "Nb", "Nb", "Nb", "Nb", "Nb", "C", "C", "C", "C", "C", "C", "C", "C", "C", "Nb", "Nb", "Nb", "Nb", "Nb", "Nb", "Nb", "Nb", "Nb", "C", "C", "C", "C", "C", "C"], "cartesian_positions_angstrom": [[-5.684, 8.208, -15.795], [-6.702, 5.202, -15.775], [-1.343, 3.858, -15.761], [-7.987, 10.548, -15.753], [0.992, 1.555, -15.747], [-0.323, 6.836, -15.755], [-8.724, 7.487, -15.752], [-3.381, 6.167, -15.749], [1.942, 4.803, -15.732], [-2.128, 7.422, -14.552], [-10.541, 7.857, -14.534], [-5.266, 6.527, -14.506], [2.32, 2.967, -14.481], [-2.996, 4.279, -14.472], [-8.378, 5.605, -14.476], [0.05, 5.176, -14.447], [-7.469, 8.732, -14.449], [-0.824, 2.037, -14.429], [-4.84, 4.695, -13.485], [-9.288, 9.177, -13.347], [-6.136, 10.08, -13.345], [0.49, 3.456, -13.332], [-6.996, 6.982, -13.343], [-0.296, 0.223, -13.279], [-1.744, 5.659, -13.277], [-3.921, 7.859, -13.282], [-2.542, 2.514, -13.276], [-2.097, 7.991, -11.466], [-1.383, 3.886, -11.464], [-5.75, 8.068, -11.464], [2.038, 4.094, -11.432], [-10.421, 7.999, -11.44], [-1.947, 5.957, -9.934], [1.973, 2.039, -9.885], [-6.005, 6.014, -9.884], [-6.031, 10.034, -9.854], [-2.013, 2.019, -9.804], [-3.969, 5.98, -8.392], [-8.009, 6.038, -8.351], [-8.03, 9.984, -8.333], [-0.02, 6.032, -8.311], [0.006, 2.004, -8.302], [-8.002, 8.006, -7.002], [-4.009, 4.025, -7.011], [-3.99, 8.004, -7.064], [0.002, -0.008, -7.017], [0.006, 4.012, -7.008], [-10.004, 7.997, -5.718], [-2.011, 8.009, -5.731], [-5.981, 8.0, -5.738], [2.007, 4.003, -5.718], [-2.002, 4.006, -5.722], [-6.003, 10.005, -4.164], [-2.001, 6.003, -4.164], [-6.003, 6.003, -4.164], [2.001, 2.001, -4.164], [-2.001, 2.001, -4.164], [-8.004, 6.003, -2.616], [0.0, 6.003, -2.616], [-4.002, 6.003, -2.616], [-8.004, 10.005, -2.616], [0.0, 2.001, -2.616], [-8.004, 8.004, -1.308], [-4.002, 4.002, -1.308], [-4.002, 8.004, -1.308], [0.0, 0.0, -1.308], [0.0, 4.002, -1.308], [-10.005, 8.004, 0.0], [-2.001, 8.004, 0.0], [-6.003, 8.004, 0.0], [2.001, 4.002, 0.0], [-2.001, 4.002, 0.0], [-6.003, 10.005, 1.549], [-2.001, 6.003, 1.549], [-6.003, 6.003, 1.549], [2.001, 2.001, 1.549], [-2.001, 2.001, 1.549], [-8.004, 6.003, 3.098], [0.0, 6.003, 3.098], [-4.002, 6.003, 3.098], [-8.004, 10.005, 3.098], [0.0, 2.001, 3.098], [-8.004, 8.004, 4.406], [-4.002, 4.002, 4.406], [-4.002, 8.004, 4.406], [0.0, 0.0, 4.406], [0.0, 4.002, 4.406], [-9.995, 7.997, 5.698], [-1.993, 7.974, 5.724], [-5.997, 8.046, 5.658], [1.986, 3.994, 5.732], [-2.009, 3.957, 5.766], [-6.041, 6.053, 7.147], [-5.949, 10.01, 7.244], [-1.982, 5.971, 7.302], [1.942, 1.976, 7.28], [-1.944, 1.939, 7.363], [-7.966, 9.93, 8.72], [-4.086, 6.2, 8.711], [-7.934, 6.074, 8.812], [-0.014, 6.046, 8.937], [0.013, 2.002, 8.922], [-4.254, 4.197, 9.852], [-7.892, 11.926, 9.944], [-4.027, 8.121, 10.116], [-7.967, 8.058, 10.131], [-0.29, 4.986, 11.053], [-9.995, 7.969, 11.45], [-5.945, 8.503, 11.449], [-2.025, 7.942, 11.474], [-0.708, 2.549, 11.538], [2.431, 3.318, 11.532], [-2.82, 4.623, 11.606], [-0.239, 0.672, 13.194], [-1.636, 6.025, 13.271], [-9.133, 9.552, 13.278], [-3.847, 8.217, 13.29], [-2.412, 2.88, 13.333], [0.675, 3.731, 13.334], [-6.915, 7.286, 13.374], [-5.992, 10.353, 13.383], [-4.675, 5.033, 13.388], [1.146, 1.972, 14.464], [2.038, 5.068, 14.474], [-7.765, 10.857, 14.47], [-3.374, 6.44, 14.478], [-1.137, 4.201, 14.496], [-8.696, 7.714, 14.499], [-6.514, 5.496, 14.5], [-4.253, 3.321, 14.51], [-5.611, 8.562, 14.562], [0.193, 5.623, 15.725], [2.571, 3.292, 15.737], [-10.472, 8.293, 15.741], [-0.74, 2.326, 15.744], [-7.454, 8.964, 15.76], [-2.12, 7.658, 15.762], [-2.803, 4.619, 15.769], [-8.193, 5.904, 15.783], [-5.164, 6.903, 15.786], [-1.56, 5.944, 17.064], [-0.225, 0.613, 17.063], [-6.927, 7.257, 17.077], [-3.837, 8.158, 17.082], [-2.474, 2.846, 17.056], [-9.16, 9.519, 17.07], [-6.6, 5.5, 18.377], [-1.246, 4.176, 18.369], [-7.925, 10.847, 18.368], [-3.281, 6.462, 18.381], [2.063, 5.142, 18.373], [-8.625, 7.802, 18.386], [-4.236, 3.157, 18.432], [1.097, 1.828, 18.434], [-5.586, 8.491, 18.448], [-2.917, 4.588, 19.628], [2.417, 3.265, 19.626], [-8.269, 5.927, 19.633], [0.192, 5.482, 19.634], [-10.489, 8.155, 19.642], [-5.155, 6.81, 19.638], [-2.04, 7.698, 19.647], [-0.705, 2.371, 19.649], [-7.383, 9.044, 19.654], [-4.726, 5.132, 20.829], [0.617, 3.803, 20.838], [-6.064, 10.478, 20.843], [-1.682, 5.829, 20.898], [-0.349, 0.497, 20.906], [-7.025, 7.171, 20.901], [-2.373, 2.789, 20.905], [-9.052, 9.468, 20.911], [-3.717, 8.128, 20.903], [-1.141, 4.114, 22.213], [-7.82, 10.796, 22.222], [-6.484, 5.458, 22.196], [-3.4, 6.351, 22.2], [1.947, 5.018, 22.215], [-8.733, 7.701, 22.218]]}, "structure_relaxed_in_r2scan": {"lattice_angstrom": [[4.002, 4.002, 0.0], [-12.006, 8.004, 0.0], [0.477, -1.487, 39.25]], "species": ["Nb", "Nb", "Nb", "Nb", "Nb", "Nb", "Nb", "Nb", "Nb", "C", "C", "C", "C", "C", "C", "C", "C", "C", "Nb", "Nb", "Nb", "Nb", "Nb", "Nb", "Nb", "Nb", "Nb", "P", "P", "P", "P", "P", "In", "In", "In", "In", "In", "P", "P", "P", "P", "P", "Ga", "Ga", "Ga", "Ga", "Ga", "P", "P", "P", "P", "P", "In", "In", "In", "In", "In", "P", "P", "P", "P", "P", "Ga", "Ga", "Ga", "Ga", "Ga", "P", "P", "P", "P", "P", "In", "In", "In", "In", "In", "P", "P", "P", "P", "P", "Ga", "Ga", "Ga", "Ga", "Ga", "P", "P", "P", "P", "P", "In", "In", "In", "In", "In", "P", "P", "P", "P", "P", "Ga", "Ga", "Ga", "Ga", "Ga", "P", "P", "P", "P", "P", "P", "Nb", "Nb", "Nb", "Nb", "Nb", "Nb", "Nb", "Nb", "Nb", "C", "C", "C", "C", "C", "C", "C", "C", "C", "Nb", "Nb", "Nb", "Nb", "Nb", "Nb", "Nb", "Nb", "Nb", "C", "C", "C", "C", "C", "C", "Nb", "Nb", "Nb", "Nb", "Nb", "Nb", "Nb", "Nb", "Nb", "C", "C", "C", "C", "C", "C", "C", "C", "C", "Nb", "Nb", "Nb", "Nb", "Nb", "Nb", "Nb", "Nb", "Nb", "C", "C", "C", "C", "C", "C"], "cartesian_positions_angstrom": [[-5.647, 8.189, -15.768], [-6.685, 5.191, -15.754], [-1.309, 3.84, -15.716], [-7.955, 10.516, -15.728], [1.014, 1.533, -15.73], [-0.279, 6.802, -15.733], [-8.669, 7.484, -15.714], [-3.332, 6.17, -15.713], [1.989, 4.797, -15.721], [-2.081, 7.414, -14.538], [-10.491, 7.85, -14.509], [-5.226, 6.503, -14.49], [2.352, 2.917, -14.479], [-2.96, 4.273, -14.455], [-8.332, 5.618, -14.467], [0.105, 5.171, -14.448], [-7.422, 8.721, -14.447], [-0.772, 2.034, -14.435], [-4.79, 4.688, -13.458], [-9.217, 9.161, -13.274], [-6.087, 10.05, -13.322], [0.539, 3.457, -13.349], [-6.936, 6.97, -13.277], [-0.302, 0.235, -13.269], [-1.668, 5.677, -13.236], [-3.88, 7.897, -13.258], [-2.495, 2.475, -13.233], [-2.09, 8.046, -11.451], [-1.288, 3.844, -11.487], [-5.641, 8.07, -11.44], [2.045, 4.094, -11.426], [-10.491, 8.028, -11.446], [-1.988, 5.939, -10.013], [1.964, 2.036, -9.884], [-6.071, 6.053, -9.888], [-6.04, 10.052, -9.884], [-2.071, 2.059, -9.82], [-3.994, 5.974, -8.415], [-8.047, 6.046, -8.324], [-8.032, 9.971, -8.329], [-0.075, 6.023, -8.316], [-0.027, 2.001, -8.315], [-8.016, 8.006, -6.985], [-4.033, 4.023, -7.027], [-4.003, 7.989, -7.078], [-0.013, -0.012, -7.03], [-0.017, 4.008, -7.016], [-10.025, 8.002, -5.71], [-2.025, 8.01, -5.727], [-5.99, 7.999, -5.728], [1.99, 4.002, -5.719], [-2.024, 4.005, -5.721], [-6.003, 10.005, -4.164], [-2.001, 6.003, -4.164], [-6.003, 6.003, -4.164], [2.001, 2.001, -4.164], [-2.001, 2.001, -4.164], [-8.004, 6.003, -2.616], [0.0, 6.003, -2.616], [-4.002, 6.003, -2.616], [-8.004, 10.005, -2.616], [0.0, 2.001, -2.616], [-8.004, 8.004, -1.308], [-4.002, 4.002, -1.308], [-4.002, 8.004, -1.308], [0.0, 0.0, -1.308], [0.0, 4.002, -1.308], [-10.005, 8.004, 0.0], [-2.001, 8.004, 0.0], [-6.003, 8.004, 0.0], [2.001, 4.002, 0.0], [-2.001, 4.002, 0.0], [-6.003, 10.005, 1.549], [-2.001, 6.003, 1.549], [-6.003, 6.003, 1.549], [2.001, 2.001, 1.549], [-2.001, 2.001, 1.549], [-8.004, 6.003, 3.098], [0.0, 6.003, 3.098], [-4.002, 6.003, 3.098], [-8.004, 10.005, 3.098], [0.0, 2.001, 3.098], [-8.004, 8.004, 4.406], [-4.002, 4.002, 4.406], [-4.002, 8.004, 4.406], [0.0, 0.0, 4.406], [0.0, 4.002, 4.406], [-9.992, 7.992, 5.687], [-1.991, 7.98, 5.729], [-6.0, 8.049, 5.662], [1.992, 4.006, 5.72], [-2.007, 3.972, 5.755], [-6.04, 6.058, 7.162], [-5.94, 10.013, 7.255], [-1.971, 5.974, 7.317], [1.93, 1.975, 7.246], [-1.91, 1.958, 7.352], [-7.98, 9.965, 8.7], [-4.08, 6.238, 8.719], [-7.938, 6.086, 8.835], [0.026, 6.068, 8.931], [0.045, 2.063, 8.901], [-4.261, 4.224, 9.848], [-7.942, 11.978, 9.925], [-4.017, 8.144, 10.171], [-7.978, 8.095, 10.119], [-0.06, 5.08, 11.103], [-10.022, 7.985, 11.43], [-5.976, 8.542, 11.466], [-2.002, 7.889, 11.493], [-0.742, 2.573, 11.586], [2.424, 3.344, 11.53], [-2.879, 4.607, 11.651], [-0.246, 0.676, 13.218], [-1.674, 5.983, 13.266], [-9.182, 9.542, 13.288], [-3.867, 8.173, 13.288], [-2.438, 2.865, 13.356], [0.665, 3.703, 13.354], [-6.922, 7.241, 13.351], [-6.032, 10.387, 13.373], [-4.702, 5.015, 13.446], [1.134, 1.97, 14.493], [2.011, 5.054, 14.514], [-7.787, 10.84, 14.484], [-3.397, 6.426, 14.513], [-1.133, 4.181, 14.534], [-8.695, 7.694, 14.492], [-6.538, 5.48, 14.53], [-4.281, 3.307, 14.526], [-5.636, 8.569, 14.566], [0.181, 5.618, 15.732], [2.568, 3.278, 15.744], [-10.498, 8.286, 15.738], [-0.761, 2.309, 15.747], [-7.477, 8.942, 15.751], [-2.142, 7.65, 15.768], [-2.8, 4.63, 15.799], [-8.201, 5.914, 15.778], [-5.166, 6.897, 15.805], [-1.575, 5.943, 17.088], [-0.228, 0.61, 17.072], [-6.94, 7.268, 17.089], [-3.858, 8.155, 17.094], [-2.482, 2.842, 17.07], [-9.172, 9.504, 17.084], [-6.623, 5.483, 18.371], [-1.268, 4.161, 18.381], [-7.941, 10.842, 18.378], [-3.296, 6.446, 18.397], [2.053, 5.13, 18.381], [-8.629, 7.802, 18.39], [-4.255, 3.155, 18.441], [1.084, 1.829, 18.441], [-5.6, 8.483, 18.463], [-2.939, 4.592, 19.642], [2.395, 3.269, 19.633], [-8.288, 5.93, 19.646], [0.182, 5.488, 19.644], [-10.501, 8.156, 19.642], [-5.164, 6.81, 19.644], [-2.039, 7.705, 19.643], [-0.7, 2.375, 19.648], [-7.38, 9.048, 19.648], [-4.722, 5.141, 20.836], [0.615, 3.807, 20.84], [-6.071, 10.483, 20.84], [-1.689, 5.849, 20.896], [-0.355, 0.519, 20.903], [-7.027, 7.184, 20.895], [-2.37, 2.811, 20.917], [-9.053, 9.486, 20.918], [-3.713, 8.15, 20.912], [-1.146, 4.124, 22.208], [-7.823, 10.799, 22.213], [-6.48, 5.465, 22.191], [-3.413, 6.356, 22.197], [1.943, 5.024, 22.211], [-8.735, 7.7, 22.213]]}}], "notes_on_the_results": {"notes": ["in cells 1 and 2 the two interfaces together are rich in the semiconductor's anions, as the search could choose among a face's endings and add atoms; a real contact with fewer to draw on could have another barrier", "the search could add or remove atoms at the chemical potentials given, as if from a reservoir, and the interface energy includes what that gained; had the two crystals been their only source, with pure elements left over or the alloy's proportions shifted, the same cells would give 1.34 J/m², or less if those elements reacted in turn", "along (001) this ordered alloy is a stack of pure planes, and the search tried only three of each face's four endings, so which parent compound's layer meets the contact, and a surplus of up to a plane, may come from that limit or from only a slight preference"]}, "run_times": ["structure search with the learned potential PET-MAD, 6 runs (106 to 218 atoms): 480 to 1,050 s each on 16 vCPUs (AMD EPYC, Intel Xeon).", "r²SCAN relaxation in our DFT code, 2 runs (179 atoms): 298 to 884 s each on 16 vCPUs (AMD EPYC, Intel Xeon).", "r²SCAN single point in our DFT code (179 atoms): 1,685 s on 16 vCPUs (Intel Xeon).", "r²SCAN single point in our DFT code (179 atoms): 187 s on 16 vCPUs (AMD EPYC)."]}